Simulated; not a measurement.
{"formula": "K2B12F12", "space_group": "C2/c", "property": "spin–orbit splittings at the band edges", "method": {"name": "r²SCAN with spin–orbit coupling", "program": "dft", "known_error": "In our tests on 11 semiconductors with no atom heavier than tellurium, r²SCAN's split-off energies were typically 5% under the measured ones (in Carrier and Wei, arXiv:cond-mat/0403409), while its gaps are usually too narrow, and its spin splittings have had only one test against measurement (Sakano et al., arXiv:1205.3005)."}, "notes": ["The bands, and so the gap, were made self-consistent with spin–orbit coupling, with no atom moved.", "The crystal has an inversion, which with time reversal keeps every level twofold, so no band's spins are split.", "Coordinates of k are in the reciprocal axes of the conventional cell.", "The remaining notes are on the crystal's structure and ground state.", "The gap in r²SCAN is typically 20 to 30% too narrow, by our tests."], "values": {"r²SCAN_gap_without_the_coupling_eV": 3.05, "r²SCAN_gap_with_the_coupling_eV": 3.04, "valence_top_at": "near k = (0.08, 0, 0.42)", "conduction_bottom_at": "Γ", "valence_spin_splitting_meV": 0, "valence_spin_splitting_coefficient_α_eV_Å": 0, "conduction_spin_splitting_meV": 0, "conduction_spin_splitting_coefficient_α_eV_Å": 0}, "structure": {"cell": {"a": 8.239, "b": 14.244, "c": 11.358, "beta": 93.24}, "sites": [["K", "4a", 0, 0, 0], ["K", "4e", 0, 0.3319, 0.25], ["B", "8f", 0.0329, 0.3298, 0.901], ["B", "8f", 0.0707, 0.2285, 0.8131], ["B", "8f", 0.0709, 0.4307, 0.8124], ["B", "8f", 0.1326, 0.2669, 0.672], ["B", "8f", 0.1332, 0.3921, 0.6713], ["B", "8f", 0.1969, 0.3298, 0.8031], ["F", "8f", 0.0615, 0.3312, 0.0213], ["F", "8f", 0.1217, 0.1429, 0.8595], ["F", "8f", 0.135, 0.487, 0.3604], ["F", "8f", 0.1411, 0.1654, 0.1565], ["F", "8f", 0.2393, 0.2119, 0.6127], ["F", "8f", 0.2454, 0.4436, 0.6128]], "relaxed_in": "r²SCAN", "starting_structure": "a calculated one from the Materials Project"}, "ground_state": {"method": "r²SCAN", "program": "dft", "energy_above_hull_meV_per_atom": 105, "magnetic_order": "none"}, "notes_on_the_results": {"notes": ["Without the coupling, neither edge is a threefold level that lies clear of the other bands, so no split-off energy is given."]}, "run_times": {"this_property": ["r²SCAN+SOC single point with band energies (52 atoms, 18 k-points, with a search for the band edges over many further k-points): 31 s on 16 vCPUs (AMD EPYC)."]}}